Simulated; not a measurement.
{"formula": "Mg2WRh3", "space_group": "P4/mmm", "property": "Bader charges", "method": {"name": "r²SCAN, with Bader's analysis of the density", "program": "our DFT code", "known_error": "In our tests on over 100 crystals, our DFT code's and VASP's mean charges of an element differed by 0.01 e in the median, and by about 0.3 e at most, in perchlorates, where our DFT code's match a calculation with all the electrons."}, "notes": ["Sites are numbered by element in the order of the structure's list, and are given only where an element's atoms differ by 0.05 e or more.", "A Bader charge is not an oxidation state: in a salt it's usually smaller, and in an alloy it also counts how the atoms share the space.", "Our own script averages the atoms' charges, and gives any maximum of the density on a bond between two like atoms of a non-metal or metalloid to those atoms.", "Electrons between the atoms, as in an electride, count as an atom's unless the density has a maximum there.", "The values leave out spin–orbit coupling."], "values": {"mean_charges_e": {"Mg": 1.58, "W": 0.86, "Rh": -1.34}, "charges_of_unlike_sites_e": {"Rh1": -1.69, "Rh2": -1.16}, "mean_basin_volumes_Å3": {"Mg": 5.1, "W": 14.1, "Rh": 21.3}}, "structure": {"cell": {"a": 2.93, "c": 10.258}, "sites": [["Mg", "2g", 0, 0, 0.3396], ["W", "1a", 0, 0, 0], ["Rh", "1d", 0.5, 0.5, 0.5], ["Rh", "2h", 0.5, 0.5, 0.167]], "relaxed_in": "r²SCAN", "starting_structure": "a calculated one from the Alexandria database"}, "ground_state": {"method": "r²SCAN", "program": "our DFT code", "energy_above_hull_meV_per_atom": 90, "magnetic_order": "none"}, "run_times": {"this_property": ["Our DFT code, r²SCAN single point with Bader charges (6 atoms, 972 k-points): 13 s on 4 vCPUs (AMD EPYC)."]}}